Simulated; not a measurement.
{"formula": "Ba4Fe2PtO10", "space_group": "Cmce", "property": "band gap", "method": {"name": "HSE06, without phonons or spin–orbit coupling", "program": "dft", "known_error": "In our tests on 44 magnetic insulators of 3d metals, HSE06 missed the measured gap, mostly an edge of absorption, by 0.7 eV on average, and was usually too wide."}, "notes": ["The least direct gap is taken within one spin.", "HSE06 can hold up moments and open a false gap in a compound that is really a metal, as many with one d electron or a mixed valence are.", "HSE06 with spin–orbit coupling isn't set up here for magnets.", "Spin–orbit coupling, which is left out, may change this gap.", "Coordinates of k are in the reciprocal axes of the conventional cell.", "The remaining notes are on the crystal's structure and ground state.", "r²SCAN+U can choose the wrong magnetic order, or give one to a crystal that really has none."], "caution": "The crystal's structure or ground state is in some doubt; see the notes after the results.", "structure": {"cell": {"a": 5.764, "b": 13.171, "c": 13.132}, "sites": [["Ba", "8f", 0, 0.0313, 0.3601], ["Ba", "8f", 0, 0.2389, 0.1116], ["Fe", "8f", 0, 0.1331, 0.8443], ["Pt", "4a", 0, 0, 0], ["O", "8e", 0.25, 0.3759, 0.25], ["O", "8f", 0, 0.0267, 0.151], ["O", "8f", 0, 0.2296, 0.3443], ["O", "16g", 0.2266, 0.1103, 0.9632]], "relaxed_in": "r²SCAN+U (U = 2.5 eV on Fe)", "starting_structure": "a guess, made by putting other elements into another crystal's structure, and relaxing or resizing it with learned potentials"}, "values": {"band_gap_eV": 0.92, "gap_type": "indirect, but nearly direct", "valence_top_at": "Γ", "conduction_bottom_at": "zone-boundary point k = (0, 1, 0)", "least_direct_gap_eV": 0.94, "least_direct_gap_at": "Γ", "band_gap_with_spin_orbit_eV": null, "sizes_of_the_largest_moments_within_atomic_spheres_μB": {"Fe": 3.38, "O": 0.1}}, "ground_state": {"method": "r²SCAN+U", "program": "dft", "energy_above_hull_meV_per_atom": 0, "band_gap_eV": 0.42, "band_gap_with_spin_orbit_eV": 0.39, "magnetic_order": "ferromagnetic", "kind_of_order_is_decided_in_this_method": false}, "notes_on_the_results": {"notes": ["Both edges belong to the majority spin.", "The remaining notes are on the crystal's structure and ground state.", "The magnetic order is undecided, since the lowest states are too close to rank with confidence.", "The gap depends on the order: in r²SCAN+U and on the same k-points, another state, with opposed spins and no net moment, has a gap that is 0.07 eV wider."]}, "run_times": {"this_property": ["HSE06 single point with band energies, 2 runs (34 atoms, 24 k-points, bands at 5 k-points, spin-polarised): 87 s each on 32 vCPUs (AMD EPYC).", "PBEsol+U single point, 2 runs (34 atoms, 12 k-points, spin-polarised): 17 to 21 s each on 4 vCPUs (AMD EPYC).", "PBEsol+U search for the lowest filling of the orbitals (34 atoms, 12 k-points, spin-polarised, light settings): 28 s on 4 vCPUs (AMD EPYC).", "Together these used 97 vCPU-minutes."]}}